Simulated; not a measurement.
{"material": "amorphous Al₅₇Hf₄₃ oxynitride with 5% N", "nominal_atomic_percent": {"Al": 21.32, "Hf": 16.09, "N": 3.13, "O": 59.46}, "how_its_cells_were_made": "The learned potential PET-MAD-S 1.6 cooled 6 melts of about 99 atoms (starting temperature 3800 to 4300 K) at 84 to 94 K/ps, with its pressure corrected to DFT's, to 45% of their starting temperature, and then to 300 K in a few ps. VASP, in r²SCAN+rVV10 without spin, then relaxed each glass's atoms and volume at 0 K. Springs kept the hot anions from pairing. So fast a quench leaves more disorder than a real glass has, and the composition may really crystallise or unmix.", "cell": "Number 2 of 6. One cell's values scatter about the glass's.", "atoms_in_the_cell": {"Al": 21, "Hf": 16, "N": 3, "O": 59}, "structure": {"method": "A learned potential's quench, last relaxed in r²SCAN+rVV10 by our DFT code.", "cubic_cell_side_angstrom": 10.326, "positions_angstrom": {"Al": [[3.06, 4.69, 5.67], [9.48, 8.25, 7.13], [4.47, 9.46, 4.21], [7.17, 9.95, 6.67], [8.7, 4.13, 7.97], [5.64, 3.28, 3.59], [2.13, 1.35, 5.73], [5.25, 5.79, 4.72], [2.14, 1.28, 10.32], [7.86, 2.51, 5.63], [0.89, 7.29, 1.11], [8.02, 2.23, 0.33], [3.63, 9.1, 1.63], [9.65, 9.39, 10.23], [9.34, 8.65, 3.03], [6.9, 0.67, 3.23], [5.41, 1.57, 8.83], [5.61, 6.62, 2.05], [7.11, 7.82, 4.72], [3.09, 3.12, 8.41], [2.58, 5.45, 2.54]], "Hf": [[4.89, 1.92, 6.01], [4.91, 7.85, 6.94], [10.07, 1.14, 8.45], [2.36, 2.1, 2.95], [0.25, 4.04, 4.81], [9.79, 0.37, 4.98], [5.74, 4.88, 7.92], [1.93, 8.65, 8.73], [1.91, 7.67, 4.57], [5.13, 1.37, 1.19], [3.68, 6.29, 10.11], [0.87, 5.78, 7.55], [8.26, 5.28, 2.41], [6.15, 8.57, 9.72], [8.71, 6.47, 9.79], [0.52, 3.96, 0.54]], "N": [[5.36, 10.17, 2.63], [1.1, 0.0, 9.54], [6.48, 1.94, 4.56]], "O": [[5.35, 6.76, 8.84], [1.41, 2.73, 9.27], [8.36, 0.99, 6.44], [3.54, 8.42, 5.6], [4.16, 5.66, 1.7], [2.48, 8.12, 0.51], [8.19, 7.39, 3.35], [3.1, 1.71, 7.13], [1.44, 6.82, 2.79], [0.68, 0.78, 6.6], [4.34, 5.85, 6.53], [3.11, 8.74, 3.25], [2.35, 6.59, 8.63], [6.33, 4.89, 3.32], [8.96, 0.72, 0.08], [4.29, 2.77, 2.55], [9.18, 5.09, 4.09], [9.75, 6.04, 1.22], [5.57, 7.32, 3.67], [1.44, 4.05, 2.84], [4.97, 3.03, 7.74], [9.28, 9.59, 8.25], [4.12, 4.56, 9.27], [5.6, 0.08, 9.94], [7.48, 5.09, 8.92], [5.93, 0.8, 7.3], [3.78, 1.87, 9.71], [8.43, 8.82, 5.81], [8.04, 8.37, 10.22], [1.26, 2.16, 1.3], [1.37, 5.77, 5.49], [6.49, 6.58, 5.87], [4.77, 3.86, 5.14], [10.12, 4.94, 9.17], [0.19, 7.69, 9.71], [3.88, 8.84, 8.4], [2.36, 4.31, 7.28], [3.67, 0.76, 4.81], [7.01, 1.9, 1.94], [8.45, 10.17, 3.45], [2.22, 3.07, 4.98], [8.86, 2.68, 8.97], [7.02, 6.21, 1.04], [1.21, 0.96, 4.11], [1.89, 5.47, 0.7], [6.37, 2.45, 10.0], [10.19, 8.77, 1.55], [6.62, 8.69, 7.79], [10.01, 4.11, 6.74], [3.11, 0.51, 1.4], [6.0, 9.26, 5.34], [9.36, 2.41, 4.65], [9.16, 6.65, 7.69], [3.43, 5.72, 4.16], [8.9, 3.63, 1.22], [7.35, 3.75, 6.77], [0.26, 8.81, 4.33], [4.92, 7.93, 0.93], [0.94, 8.0, 6.93]]}}, "density": {"method": "The volume that VASP's r²SCAN+rVV10 gave after the learned potential's quench.", "known_error": "It was 4% from the measured density (root mean square) in 45 oxide glasses and dense films.", "g_per_cm3": 6.65}, "thermal_conductivity": {"method": "Calculated by the harmonic theory of Allen and Feldman, in r²SCAN+rVV10 without spin, by our plane-wave PAW DFT code. That relaxed the cell's atoms again at its volume, to 0.003 eV/Å, and found its force constants by perturbation theory, at 500 eV and Γ. They were interpolated to 4×4×4 wavevectors, with the long-ranged forces of the Born charges. A mode's diffusivity sums its couplings to the others by the heat flux, and we gave that sum's delta function a Gaussian's standard deviation of 1.4 meV, which is four spacings of the lower half of the modes. The modes have Bose–Einstein statistics, and the structure is frozen at every temperature. Anharmonicity, the long free paths of sound waves, any electrons' heat and a film's interfaces are left out.", "known_error": "It usually reads low, and it failed its check on films. For about 55 bulk oxide glasses at room temperature, it gave a median 0.8 of the measured value, and 0.65 to 1.1 for eight in ten. About a quarter of those were measured as diffusivities, which we multiplied by our own heat capacities. For 19 oxide and nitride films the median was 0.8 too, but that range was 0.5 to 1.6, and it predicted the changes between one laboratory's films no better than assuming none. In–Zn and In–Ga–Zn oxides read 0.45 to 0.75, and no oxide of Hf or Zr could be checked. Other temperatures are nearly unchecked, and the cold values can be much lower still, as Si₃N₄'s was at 100 K.", "cautions": ["Some of these results are doubtful; see the notes after them."], "at_300_k_w_per_m_k": 0.93, "along_x_y_and_z_at_300_k_w_per_m_k": [0.915, 0.949, 0.925], "by_temperature_w_per_m_k": {"100 K": 0.361, "150 K": 0.554, "200 K": 0.715, "250 K": 0.838, "300 K": 0.93, "400 K": 1.05, "500 K": 1.12, "600 K": 1.16}, "notes_on_the_results": {"cautions": ["In this cell, the Bragg reflections are near or over our limit for a glass, so there may be some crystalline order."]}}, "dielectric_response": {"method": "Perturbation theory in r²SCAN+rVV10 by our DFT code, on a shifted 2×2×2 mesh, with the ions' part from the harmonic modes at Γ. One soft mode can dominate that part in a cell.", "known_error": "These weren't themselves checked against measurements. In 356 oxide cells both constants were a median 2% above those of a method in VASP, whose static constant erred by about 25% against measured oxides. That one was 1.6 to 1.8 times too high for five of nine films with much La or Zr, and only 0.4 to 0.6 of the four highest measured constants, those of Nb₂O₅, SrTa₂O₆, LaLuO₃ and a bismuth borate.", "electronic_dielectric_constant": 3.74, "static_dielectric_constant": 14.7, "mean_born_charges_e": {"Al": 2.94, "Hf": 4.77, "N": -2.56, "O": -2.21}}, "run_times": ["r²SCAN+rVV10 relaxation, perturbation theory with a field and Allen–Feldman sums in our DFT code (99 atoms): 475 s on 16 vCPUs (AMD EPYC)."]}